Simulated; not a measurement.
{"formula": "BaAu2F12", "space_group": "P1", "property": "relaxed structure and formation energy", "method": {"name": "r²SCAN+rVV10", "program": "our DFT code", "known_error": "On layered crystals in our tests, it missed measured formation enthalpies by 0.08 eV per atom and volumes by 1.9% on average; but in 131 F-rich crystals, r²SCAN+rVV10, mostly without a U, made every volume smaller than the measured one, by 6% on average. Its competing phases and elements may have used any of our builds. Put on one zero, their energies agreed within 0.13 meV per atom in nine of ten, but about one magnetic run in fifty ended in another state."}, "notes": ["A learned potential took the relaxation's first steps, and DFT finished it. No distortion of lower symmetry was looked for, except any that an order of spins or orbitals brings, so the crystal may be unstable against one.", "The values with spin–orbit coupling rest on a further run, with no atom moved. All the others leave it out. In our tests on six compounds, our DFT code and VASP differed by 0.01 eV per atom on average in the coupling's effect on the formation energy.", "The hull is built from a list of measured and predicted phases of these elements, in the same method. Most of those were relaxed by a learned potential and then loosely by DFT, which in a few left the potential's cell as it was.", "In our tests the cohesive energies of 22 transition metals missed by 0.4 eV per atom on average, and a compound carries its elements' errors in proportion.", "A label such as Au1 counts that element's sites, in the structure's order.", "The formation energy is relative to bcc Ba, fcc Au and F₂ molecules.", "In our tests on compounds of Rh, Ir, Pd, Pt or Au with oxygen or a halogen, the gap in r²SCAN+rVV10 was typically 30 to 50% narrower than HSE06's, which may itself be too wide."], "caution": "Some of these results are doubtful; see the notes after them.", "values": {"formation_energy_eV_per_atom": -1.741, "energy_above_hull_meV_per_atom": 0, "cohesive_energy_eV_per_atom": 3.11, "band_gap_eV": 2.44, "gap_is_direct": true, "least_direct_gap_eV": 2.44, "density_g_per_cm3": 5.65, "volume_Å3_per_atom": 14.87, "magnetic_order": "none", "formation_energy_with_spin_orbit_eV_per_atom": -1.776, "band_gap_with_spin_orbit_eV": 2.41, "least_direct_gap_with_spin_orbit_eV": 2.43, "dimensions_of_bonding": 2, "is_polar": true, "nearest_neighbours_Å": {"Au–F": 1.87, "Ba–F": 2.73}, "neighbours": {"Ba": "12 F at 2.73 to 2.97 Å", "Au1 and Au2": "6 F at 1.87 to 1.95 Å [AuF₆ octahedron, angles 86 to 94°]", "F1, F3, F10 and F12": "1 Au at 1.91 to 1.92 Å and 1 Ba at 2.82 to 2.89 Å", "F2, F7, F8 and F9": "1 Au at 1.95 Å and 2 Ba at 2.73 to 2.97 Å", "F4, F5, F6 and F11": "1 Au at 1.87 to 1.88 Å"}, "shortest_distances_of_other_pairs_Å": {"Ba–Au": 3.63}, "lowest_mixture_of_other_formulas": [{"formula": "BaAuF7", "space_group": "P-1", "share_of_atoms": 0.6, "formation_energy_eV_per_atom": -2.207, "structure_is_from": "our own calculations"}, {"formula": "AuF5", "space_group": "P2_1/c", "share_of_atoms": 0.4, "formation_energy_eV_per_atom": -0.967, "structure_is_by_analogy": true}], "energy_above_that_mixture_meV_per_atom": -30}, "structure": {"cell": {"a": 4.939, "b": 5.432, "c": 9.7, "alpha": 89.68, "beta": 104.31, "gamma": 116.94}, "sites": [["Ba", "1a", 0, 0, 0], ["Au", "1a", 0.4324, 0.3337, 0.7429], ["Au", "1a", 0.9675, 0.4584, 0.259], ["F", "1a", -0.0115, 0.1108, 0.7142], ["F", "1a", 0.0882, 0.5475, 0.0807], ["F", "1a", 0.189, 0.2432, 0.2854], ["F", "1a", 0.3264, 0.7817, 0.3604], ["F", "1a", 0.3881, 0.6181, 0.6447], ["F", "1a", 0.4148, 0.1568, 0.5731], ["F", "1a", 0.4473, 0.5063, 0.9227], ["F", "1a", 0.4794, 0.0489, 0.8546], ["F", "1a", 0.6059, 0.1259, 0.1446], ["F", "1a", 0.7452, 0.6728, 0.2147], ["F", "1a", 0.8368, 0.3599, 0.4259], ["F", "1a", 0.8805, 0.5633, 0.7887]], "relaxed_in": "r²SCAN+rVV10", "before_relaxation": {"source": "a guess, made by putting other elements into another crystal's structure, and relaxing or resizing it with learned potentials", "space_group": "P1", "cell": {"a": 5.063, "b": 5.498, "c": 9.72, "alpha": 92.3, "beta": 102.87, "gamma": 116.57}, "sites": [["Ba", "1a", 0, 0, 0], ["Au", "1a", 0.4411, 0.3128, 0.7444], ["Au", "1a", 0.9383, 0.4667, 0.2554], ["F", "1a", 0.0091, 0.0887, 0.7158], ["F", "1a", 0.0547, 0.5335, 0.0759], ["F", "1a", 0.1552, 0.2558, 0.2844], ["F", "1a", 0.2905, 0.7941, 0.3494], ["F", "1a", 0.3929, 0.5802, 0.6421], ["F", "1a", 0.4266, 0.117, 0.5776], ["F", "1a", 0.4516, 0.5041, 0.9206], ["F", "1a", 0.4902, 0.0445, 0.8595], ["F", "1a", 0.5854, 0.1262, 0.149], ["F", "1a", 0.7183, 0.6727, 0.2076], ["F", "1a", 0.815, 0.3938, 0.4236], ["F", "1a", 0.8757, 0.5451, 0.7894]]}}, "notes_on_the_results": {"notes": ["Through its 12 F, Ba shares faces with 2 Au, edges with 2 Ba and 2 Au, and corners with 4 Ba and 2 Au. Through its 6 F, each Au shares a face with 1 Ba, an edge with 1 Ba, and a corner with 1 Ba.", "The strongest bonds, judged by their lengths, form layers, and the shortest contact between those is F–F at 2.64 Å.", "The AuF₅ in the mixture lies 11 meV per atom below a measured form, which is in space group Pnma (COD 1510145).", "Only estimates put some other structures of this formula higher, so one may still be lower. They rest partly on a stored DFT result in our DFT code's r²SCAN, shifted by a fit to the scale of our DFT code's r²SCAN+rVV10, and partly on structures that a learned potential relaxed, and DFT didn't.", "No moments survive from a start with parallel spins.", "The band gap is direct, at the zone-boundary point k = (0, 0.5, 0). Here k is in the reciprocal axes of the conventional cell."]}, "run_times": {"relaxation_and_ground_state": ["The learned potential PET-MAD, first guess at the structure, which DFT may not use (15 atoms): 12 s on 4 vCPUs (AMD EPYC).", "Our DFT code, r²SCAN+rVV10 single point (15 atoms, 60 k-points, spin-polarised): 15 s on 16 vCPUs (AMD EPYC).", "Our DFT code, r²SCAN+rVV10 single point (15 atoms, 32 k-points): 15 s on 4 vCPUs (AMD EPYC).", "Our DFT code, r²SCAN+rVV10 relaxation, 2 runs (15 atoms): 21 s (60 k-points, 9 steps) and 21 s (168 k-points, 2 steps) on 16 vCPUs (AMD EPYC).", "Our DFT code, r²SCAN+rVV10 single point with band energies, 2 runs (15 atoms, 60 k-points): 10 s (bands at 29 k-points) and 22 s (bands at 177 k-points) on 16 vCPUs (AMD EPYC).", "Our DFT code, r²SCAN+rVV10+SOC single point with band energies (15 atoms, 32 k-points, bands at 12 k-points): 22 s on 16 vCPUs (AMD EPYC).", "Together these used 31 vCPU-minutes."]}}